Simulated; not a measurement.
{"formula": "Ce2PuN4", "space_group": "Pbam", "property": "effective masses", "method": {"name": "r²SCAN without spin–orbit coupling or phonons, as the bare bands' conductivity masses, averaged over each edge's carriers at 300 K", "program": "The DFT code and BoltzTraP2 26.3.1", "known_error": "We have no test on magnets or on bands as narrow as its electrons', whose masses depend strongly on the functional, and whose real carriers often hop as small polarons."}, "notes": ["A carrier's mass is the harmonic mean over directions.", "The distance to the next band is the least at one k-point, among the states within 0.1 eV of the edge.", "A density-of-states mass is that of one band with both spins which would hold as many carriers.", "The moments are held in their order, which a real crystal may have lost at 300 K. Another order, even of nearly the same energy, can halve or double a heavy mass.", "Values are capped at 50 mₑ. A heavier mass is only rough, and the interpolation's noise can make it far too light.", "In reality an actinide's 5f bands are much changed by spin–orbit coupling and by correlation, which are left out, so the figures for any edge that is made of them are only a rough guide.", "Coordinates of k are in the reciprocal axes of the conventional cell.", "The remaining notes are on the crystal's structure and ground state.", "r²SCAN leaves the 4f electron of trivalent Ce at the Fermi level, which can make an insulator a metal. A partly filled 4f shell has several states in r²SCAN, and a calculation can end in one that is up to 0.1 eV per atom above the lowest.", "A partly filled 5f shell has several states in r²SCAN, and a calculation can end in one that is up to 0.1 eV per atom above the lowest, with another gap and another ranking of the magnetic orders.", "r²SCAN puts the filled 5f levels of plutonium too high and the empty ones too low, so the real gap may be much wider than r²SCAN's.", "The ground state's two gaps alone don't show whether spin–orbit coupling has inverted the bands.", "r²SCAN can choose the wrong magnetic order, or give one to a crystal that really has none."], "caution": "Some of these results are doubtful; see the notes after them.", "values": {"electron_mass_mₑ": 6.7, "electron_masses_by_direction_mₑ": {"along c": 2.8, "along a": 14, "along b": 49}, "electron_density_of_states_mass_mₑ": 4.0, "effective_density_of_conduction_states_at_300_K_per_cm3": 2e+20, "conduction_bottom_at": "Γ", "distance_to_the_next_conduction_band_of_its_spin_eV": 0.0, "distance_to_the_conduction_bottom_of_the_other_spin_eV": 0.13, "hole_mass_mₑ": 2.4, "hole_masses_by_direction_mₑ": {"along c": 0.87, "along a": 11, "along b": "over 50"}, "hole_density_of_states_mass_mₑ": 5.3, "effective_density_of_valence_states_at_300_K_per_cm3": 3e+20, "valence_top_at": "zone-boundary point k = (0.5, 0.5, 0)", "distance_to_the_next_valence_band_of_its_spin_eV": 0.0, "distance_to_the_valence_top_of_the_other_spin_eV": 1.01}, "structure": {"cell": {"a": 5.873, "b": 10.19, "c": 3.548}, "sites": [["Ce", "4g", 0.0507, 0.328, 0], ["Pu", "2b", 0, 0, 0.5], ["N", "4g", 0.2542, 0.0341, 0], ["N", "4h", 0.1706, 0.8007, 0.5]], "relaxed_in": "r²SCAN", "starting_structure": "a calculated one from the Alexandria database"}, "ground_state": {"method": "r²SCAN", "program": "dft", "energy_above_hull_meV_per_atom": 0, "magnetic_order": "ferromagnetic"}, "notes_on_the_results": {"notes": ["Holes, whose edge lies at the zone-boundary point k = (0.5, 0.5, 0): 0.87 mₑ along c, 11.1 along a and 120 along b, with a harmonic mean of 2.40. Their density-of-states mass, that of one band with both spins which would hold as many carriers as all their valleys do, is 5.25 mₑ. Two bands of one spin meet at the edge, to within 5 meV. The other spin's edge lies about 1.01 eV lower.", "HSE06 puts the valence top at Γ, so the holes' masses may differ from these.", "The gap of these bands, 0.14 eV, is well under HSE06's, 1.05, so their edges may be other states than the real ones, or have other shapes.", "The conduction band may be cerium's 4f, which r²SCAN misplaces.", "The remaining notes are on the crystal's structure and ground state.", "The ground state's moments on plutonium are the spins alone, without the orbital moments that spin–orbit coupling brings. The real moments on plutonium, and their order, may be quite different, or they may vanish.", "The gap depends on the magnetic order: on the k-points of the final runs in r²SCAN, an order with opposed spins at +7.3 meV per Pu has a gap about 0.3 eV wider than the given order's."]}, "run_times": {"this_property": ["r²SCAN single point with band energies, 6 runs (14 atoms, 192 k-points, spin-polarised): from 33 s (bands at 54 k-points) to 2.5 min (bands at 274 k-points) on 16 vCPUs, summing to 8.4 min.", "BoltzTraP2, band interpolation and Boltzmann transport (14 atoms, 31 bands, 576 irreducible k-points): 29 s on 4 vCPUs (AMD EPYC).", "Together these used 2.3 vCPU-hours."]}}